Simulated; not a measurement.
{"formula": "K2InGa3I6", "space_group": "C2/m", "property": "Bader charges", "method": {"name": "r²SCAN+rVV10, with Bader's analysis of the density", "program": "our DFT code", "known_error": "In our tests on over 100 crystals, our DFT code's and VASP's mean charges of an element differed by 0.01 e in the median, and by about 0.3 e at most, in perchlorates, where our DFT code's match a calculation with all the electrons."}, "notes": ["Sites are numbered by element in the order of the structure's list, and are given only where an element's atoms differ by 0.05 e or more.", "A Bader charge is not an oxidation state: in a salt it's usually smaller, and in an alloy it also counts how the atoms share the space.", "Our own script averages the atoms' charges, and gives any maximum of the density on a bond between two like atoms of a non-metal or metalloid to those atoms.", "The values leave out spin–orbit coupling.", "The remaining notes are on the crystal's structure and ground state.", "The gap of a halide in r²SCAN+rVV10 is typically 25 to 35% too narrow, by our tests."], "structure": {"cell": {"a": 20.865, "b": 4.754, "c": 9.584, "beta": 103.91}, "sites": [["K", "4i", 0.3344, 0, 0.6675], ["In", "2a", 0, 0, 0], ["Ga", "2c", 0, 0, 0.5], ["Ga", "4i", 0.3319, 0, 0.1661], ["I", "4i", 0.1633, 0, 0.5935], ["I", "4i", 0.1703, 0, 0.074], ["I", "4i", 0.4958, 0, 0.2589]], "relaxed_in": "r²SCAN+rVV10", "starting_structure": "a calculated one from the Alexandria database"}, "values": {"mean_charges_e": {"K": 0.82, "In": 0.62, "Ga": 0.57, "I": -0.66}, "charges_of_unlike_sites_e": {"I1": -0.69, "I2": -0.66, "I3": -0.63}, "mean_basin_volumes_Å3": {"K": 22.2, "In": 32.5, "Ga": 25.3, "I": 51.4}}, "ground_state": {"method": "r²SCAN+rVV10", "program": "our DFT code", "energy_above_hull_meV_per_atom": 116, "magnetic_order": "none"}, "run_times": {"this_property": ["Our DFT code, r²SCAN+rVV10 single point with Bader charges (12 atoms, 96 k-points): 26 s on 16 vCPUs (Intel Xeon)."]}}